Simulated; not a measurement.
{"formula": "SrCuMnTe3", "space_group": "Cmcm", "property": "Bader charges", "method": {"name": "r²SCAN+rVV10, with Bader's analysis of the density", "program": "our DFT code", "known_error": "In our tests on over 100 crystals, our DFT code's and VASP's mean charges of an element differed by 0.01 e in the median, and by about 0.3 e at most, in perchlorates, where our DFT code's match a calculation with all the electrons."}, "notes": ["Sites are numbered by element in the order of the structure's list, and are given only where an element's atoms differ by 0.05 e or more.", "A Bader charge is not an oxidation state: in a salt it's usually smaller, and in an alloy it also counts how the atoms share the space.", "Our own script averages the atoms' charges, and gives any maximum of the density on a bond between two like atoms of a non-metal or metalloid to those atoms.", "Electrons between the atoms, as in an electride, count as an atom's unless the density has a maximum there.", "The values leave out spin–orbit coupling.", "The remaining notes are on the crystal's structure and ground state.", "r²SCAN+rVV10 can give a metal moments that are too large, or that the real one lacks, and can choose the wrong order."], "values": {"mean_charges_e": {"Sr": 1.47, "Cu": 0.17, "Mn": 1.0, "Te": -0.88}, "charges_of_unlike_sites_e": {"Te1": -0.82, "Te2": -0.91}, "mean_basin_volumes_Å3": {"Sr": 19.8, "Cu": 15.0, "Mn": 13.5, "Te": 36.4}}, "structure": {"cell": {"a": 4.226, "b": 13.844, "c": 10.757}, "sites": [["Sr", "4c", 0, 0.2422, 0.25], ["Cu", "4c", 0, 0.5404, 0.25], ["Mn", "4a", 0, 0, 0], ["Te", "4c", 0, 0.9326, 0.25], ["Te", "8f", 0, 0.3619, 0.5441]], "relaxed_in": "r²SCAN+rVV10", "starting_structure": "a calculated one from the Alexandria database"}, "ground_state": {"method": "r²SCAN+rVV10", "program": "our DFT code", "energy_above_hull_meV_per_atom": 73, "magnetic_order": "ferromagnetic"}, "run_times": {"this_property": ["Our DFT code, r²SCAN+rVV10 single point with Bader charges (12 atoms, 320 k-points, spin-polarised): 81 s on 16 vCPUs (Intel Xeon)."]}}